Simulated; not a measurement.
{"formula": "CsEuPSe4", "space_group": "P2_1/m", "property": "Mössbauer parameters", "of": {"nucleus": "151Eu"}, "method": {"name": "r²SCAN+rVV10", "program": "dft", "known_error": "In our tests its isomer shifts missed 26 measured ones by 1.3 mm/s on average, of a range of 14."}, "notes": ["The parameters are for atoms at rest. Velocities are for the γ ray of 21.54 keV. The coupling is eQVzz, for the ground level's tabulated quadrupole moment Q of +903 mb (Stone, IAEA, INDC(NDS)-0833, 2021).", "The isomer shift is against EuF₃, from the density at the nucleus by a straight line that is fitted to the measured shifts of 26 sites. It spreads the shifts of Eu(II) about half as widely again as they are measured. For Eu(III) it has held only in oxides and a fluoride. Beside Cl and Br, r²SCAN left that ion partly divalent, and its shift 4 mm/s too low. We haven't compared this nucleus's calculated couplings with measured ones.", "Spin–orbit coupling is left out, which can move the gradients at and beside Eu. In our tests it moved some heavy elements' by next to nothing, and Bi's in Bi₂Se₃ by over half.", "The gradients are those of the magnetic state, whose order, uneven filling of the orbitals or slight distortion can give a site a gradient or an asymmetry that the structure's symmetry forbids.", "The remaining notes are on the crystal's structure and ground state.", "r²SCAN can make the volume of a compound of divalent Eu 5% too small.", "r²SCAN puts europium's filled 4f states too high, so the real gap may be much wider than r²SCAN's.", "r²SCAN+rVV10 can choose the wrong magnetic order, or give one to a crystal that really has none."], "caution": "The crystal's structure or ground state is in some doubt; see the notes after the results.", "structure": {"cell": {"a": 6.601, "b": 7.06, "c": 9.856, "beta": 110.82}, "sites": [["Cs", "2e", 0.2116, 0.25, 0.422], ["Eu", "2e", 0.2795, 0.25, 0.9608], ["P", "2e", 0.6815, 0.25, 0.812], ["Se", "2e", 0.8744, 0.25, 0.0471], ["Se", "2e", 0.8841, 0.25, 0.6772], ["Se", "4f", 0.4691, 0.5033, 0.7709]], "relaxed_in": "r²SCAN+rVV10", "starting_structure": "a calculated one from the Open Quantum Materials Database"}, "values": {"sites": {"Eu": {"isomer_shift_mm_per_s": -12.3, "quadrupole_coupling_mm_per_s": -9.83, "Vzz_1e21_V_per_m2": -7.82, "asymmetry": 0.41, "Vzz_axis": "at 40° to its shortest bond (to Se)"}}}, "ground_state": {"method": "r²SCAN+rVV10", "program": "dft", "energy_above_hull_meV_per_atom": 0, "magnetic_order": "antiferromagnetic", "kind_of_order_is_decided_in_this_method": false}, "notes_on_the_results": {"notes": ["No hyperfine field is given, since in our tests at Eu and Gd its contact part was 3 to 8 times the whole measured field.", "The remaining notes are on the crystal's structure and ground state.", "The magnetic order is undecided, since the lowest states are too close to rank with confidence."]}, "run_times": {"this_property": ["r²SCAN+rVV10 single point with electric field gradients, 2 runs (28 atoms, spin-polarised): 2.6 min (72 k-points) and 4.1 min (120 k-points) on 16 vCPUs (Intel Xeon)."]}}